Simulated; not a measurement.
{"formula": "C18H12N6O4Zn", "space_group": "C2", "property": "electric field gradients and quadrupole couplings", "method": {"name": "r²SCAN+rVV10", "program": "dft", "known_error": "In our tests on 74 crystals, 83 quadrupole couplings of various elements lay typically 10% from the measured ones, and within 25% four times in five, though small ones can be far off."}, "notes": ["The gradients are for atoms at rest. Vzz is the tensor's principal value of largest size. A coupling is the size of eQVzz/h, for the isotope's tabulated quadrupole moment Q (Stone, IAEA, INDC(NDS)-0833, 2021). A site's number counts its element's sites in the structure's order.", "Our tests had no ²H, and no ¹⁴N in a molecule. Where water or a CH₃, NH₃ or NH₄ group turns, a measured coupling is an average, and can be far smaller.", "The remaining notes are on the crystal's structure and ground state.", "The gap in r²SCAN+rVV10 is typically 20 to 30% too narrow, by our tests."], "caution": "Some of these results are doubtful; see the notes after them.", "structure": {"cell": {"a": 13.06, "b": 7.882, "c": 8.172, "beta": 94.35}, "sites": [["Zn", "2a", 0, -0.001, 0], ["C", "4c", 0.0907, 0.2446, 0.2424], ["C", "4c", 0.0887, 0.8967, 0.7168], ["C", "4c", 0.1166, 0.5906, 0.6458], ["C", "4c", 0.1183, 0.7614, 0.6012], ["C", "4c", 0.1314, 0.4655, 0.5309], ["C", "4c", 0.1404, 0.8066, 0.4428], ["C", "4c", 0.1469, 0.5144, 0.3709], ["C", "4c", 0.1545, 0.6835, 0.326], ["C", "4c", 0.1964, 0.3883, 0.1051], ["O", "4c", 0.0603, 0.8422, 0.8549], ["O", "4c", 0.0907, 0.0477, 0.6753], ["N", "4c", 0.1036, 0.1636, 0.1051], ["N", "4c", 0.148, 0.3874, 0.2479], ["N", "4c", 0.1714, 0.2539, 0.0174], ["H", "4c", 0.0385, 0.2057, 0.3318], ["H", "4c", 0.1013, 0.5569, 0.7701], ["H", "4c", 0.13, 0.3324, 0.5646], ["H", "4c", 0.1422, 0.9398, 0.4114], ["H", "4c", 0.1674, 0.7179, 0.2008], ["H", "4c", 0.2483, 0.4878, 0.0736]], "relaxed_in": "r²SCAN+rVV10", "starting_structure": "a measured one from the Crystallography Open Database"}, "values": {"sites": {"Zn": {"Vzz_1e21_V_per_m2": 2.67, "asymmetry": 0.1, "isotope": "67Zn", "quadrupole_coupling_size_MHz": 7.87, "highest_NQR_line_MHz": 2.35}, "C1": {"Vzz_1e21_V_per_m2": -2.71, "asymmetry": 0.22}, "C2": {"Vzz_1e21_V_per_m2": 3.6, "asymmetry": 0.43}, "C3": {"Vzz_1e21_V_per_m2": 3.32, "asymmetry": 0.02}, "C4": {"Vzz_1e21_V_per_m2": 2.57, "asymmetry": 0.35}, "C5": {"Vzz_1e21_V_per_m2": 2.6, "asymmetry": 0.32}, "C6": {"Vzz_1e21_V_per_m2": 3.32, "asymmetry": 0.02}, "C7": {"Vzz_1e21_V_per_m2": -3.25, "asymmetry": 0.51}, "C8": {"Vzz_1e21_V_per_m2": 2.61, "asymmetry": 0.29}, "C9": {"Vzz_1e21_V_per_m2": -2.73, "asymmetry": 0.09}, "O1": {"Vzz_1e21_V_per_m2": 11.0, "asymmetry": 0.76, "isotope": "17O", "quadrupole_coupling_size_MHz": 6.79, "highest_NQR_line_MHz": 1.87}, "O2": {"Vzz_1e21_V_per_m2": -14.0, "asymmetry": 0.24, "isotope": "17O", "quadrupole_coupling_size_MHz": 8.68, "highest_NQR_line_MHz": 2.57}, "N1": {"Vzz_1e21_V_per_m2": 6.05, "asymmetry": 0.97, "Vzz_axis": "at 51° to its shortest bond (to C)", "isotope": "14N", "quadrupole_coupling_size_MHz": 2.99, "highest_NQR_line_MHz": 2.97}, "N2": {"Vzz_1e21_V_per_m2": -4.24, "asymmetry": 0.07, "Vzz_axis": "at 88° to its shortest bond (to C)", "isotope": "14N", "quadrupole_coupling_size_MHz": 2.1, "highest_NQR_line_MHz": 1.61}, "N3": {"Vzz_1e21_V_per_m2": -9.52, "asymmetry": 0.52, "Vzz_axis": "at 38° to its shortest bond (to C)", "isotope": "14N", "quadrupole_coupling_size_MHz": 4.71, "highest_NQR_line_MHz": 4.14}, "H1": {"Vzz_1e21_V_per_m2": 2.71, "asymmetry": 0.08, "isotope": "2H", "quadrupole_coupling_size_MHz": 0.187, "highest_NQR_line_MHz": 0.144}, "H2": {"Vzz_1e21_V_per_m2": 2.88, "asymmetry": 0.03, "isotope": "2H", "quadrupole_coupling_size_MHz": 0.199, "highest_NQR_line_MHz": 0.151}, "H3": {"Vzz_1e21_V_per_m2": 2.73, "asymmetry": 0.07, "isotope": "2H", "quadrupole_coupling_size_MHz": 0.188, "highest_NQR_line_MHz": 0.145}, "H4": {"Vzz_1e21_V_per_m2": 2.9, "asymmetry": 0.03, "isotope": "2H", "quadrupole_coupling_size_MHz": 0.201, "highest_NQR_line_MHz": 0.152}, "H5": {"Vzz_1e21_V_per_m2": 2.83, "asymmetry": 0.09, "isotope": "2H", "quadrupole_coupling_size_MHz": 0.196, "highest_NQR_line_MHz": 0.151}, "H6": {"Vzz_1e21_V_per_m2": 2.75, "asymmetry": 0.09, "isotope": "2H", "quadrupole_coupling_size_MHz": 0.19, "highest_NQR_line_MHz": 0.147}}}, "ground_state": {"method": "r²SCAN+rVV10", "program": "dft", "energy_above_hull_meV_per_atom": 240, "magnetic_order": "none"}, "notes_on_the_results": {"notes": ["By Löwdin's projections, N1's p orbital along the axis of Vzz holds 1.04 electrons, and the two across it 1.43 each on average; N2's p orbital along the axis of Vzz holds 1.44 electrons, and the two across it 1.21 each on average; N3's p orbital along the axis of Vzz holds 1.55 electrons, and the two across it 1.10 each on average. These counts move charge from anions to cations, so they compare only between sites with like neighbours, and to about 0.03 electron. In our tests such counts followed large changes of a gradient, but not always those of about 10%.", "Where the asymmetry is near 1, Vzz's sign and axis say little.", "The remaining notes are on the crystal's structure and ground state.", "Its volume ends 5% smaller than in the measured structure from which it began. The calculation leaves out thermal and zero-point expansion."]}, "run_times": {"this_property": ["r²SCAN+rVV10 single point with electric field gradients (41 atoms, 90 k-points): 33 s on 16 vCPUs (AMD EPYC).", "r²SCAN+rVV10 single point (41 atoms, 90 k-points): 29 s on 16 vCPUs (AMD EPYC).", "Together these used 17 vCPU-minutes."]}}